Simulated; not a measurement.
{"formula": "K2HgSnS4", "space_group": "C2", "property": "spin–orbit splittings at the band edges", "method": {"name": "r²SCAN with spin–orbit coupling", "program": "dft", "known_error": "In our tests on 11 semiconductors with no atom heavier than tellurium, r²SCAN's split-off energies were typically 5% under the measured ones (in Carrier and Wei, arXiv:cond-mat/0403409), while its gaps are usually too narrow, and its spin splittings have had only one test against measurement (Sakano et al., arXiv:1205.3005)."}, "notes": ["The bands, and so the gap, were made self-consistent with spin–orbit coupling, with no atom moved.", "Coordinates of k are in the reciprocal axes of the conventional cell.", "The remaining notes are on the crystal's structure and ground state.", "The gap in r²SCAN+rVV10 is typically 20 to 30% too narrow, by our tests."], "caution": "The crystal's structure or ground state is in some doubt; see the notes after the results.", "structure": {"cell": {"a": 10.028, "b": 8.084, "c": 7.061, "beta": 131.51}, "sites": [["K", "2a", 0, 0, 0], ["K", "2b", 0, 0.8764, 0.5], ["Hg", "2a", 0, 0.5371, 0], ["Sn", "2b", 0, 0.3649, 0.5], ["S", "4c", 0.1685, 0.5462, 0.4454], ["S", "4c", 0.2023, 0.2273, 0.8935]], "relaxed_in": "r²SCAN+rVV10", "starting_structure": "a calculated one from the Alexandria database"}, "values": {"r²SCAN_gap_without_the_coupling_eV": 2.18, "r²SCAN_gap_with_the_coupling_eV": 2.17, "valence_top_at": "zone-boundary point k = (0, 1, 0)", "conduction_bottom_at": "Γ", "valence_spin_splitting_meV": 0, "valence_spin_splitting_coefficient_α_eV_Å": 0.06, "conduction_spin_splitting_meV": 0, "conduction_spin_splitting_coefficient_α_eV_Å": "under 0.05"}, "ground_state": {"method": "r²SCAN+rVV10", "program": "dft", "energy_above_hull_meV_per_atom": 0, "magnetic_order": "none"}, "notes_on_the_results": {"notes": ["Without the coupling, neither edge is a threefold level that lies clear of the other bands, so no split-off energy is given.", "Spins at the valence edge: the band's two branches lie within 1 meV of each other. Near the zone-boundary point k = (0, 1, 0) they part by 2αk, with a linear coefficient α of 0.06 eV Å along [3 0 2], under 0.05 roughly along [0 0 1], and next to nothing at right angles to both. The spins turn the opposite way to k as k goes round the point, in Dresselhaus's pattern. Their component along any one axis makes up at most 66% of their squared length, with each direction of k weighted by its splitting squared. Rashba's pattern makes up 3% of the spins' squared length, with the same weights.", "Spins at the conduction edge: the band's two branches lie within 1 meV of each other. Near Γ they have no splitting that is linear in k, or one with a coefficient under 0.05 eV Å. The fit gives about 0.015, which is too small to be resolved here.", "The remaining notes are on the crystal's structure and ground state.", "The crystal's relaxation moved far from the starting structure."]}, "run_times": {"this_property": ["r²SCAN single point, 2 runs (8 atoms): 11 s (180 k-points) and 13 s (45 k-points) on 4 vCPUs.", "r²SCAN single point with band energies, 2 runs (8 atoms, 45 k-points): 14 s (bands at 10 k-points) and 33 s (bands at 78 k-points) on 4 vCPUs (Intel Xeon).", "r²SCAN+SOC single point with band energies (8 atoms, 45 k-points, with a search for the band edges over many further k-points): 49 s on 16 vCPUs (Intel Xeon).", "Together these used 18 vCPU-minutes."]}}